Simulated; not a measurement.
{"formula": "Mg3Al14O24", "space_group": "Cm", "property": "point defect", "of": {"defect": "Si on Al's site", "site": ["Al", "2a", 0.668, 0, 0.672]}, "method": {"name": "DD-RSH-CAM supercell at one k-point, with the atoms held where r²SCAN left them after a search in PBEsol, and corrected for its size", "program": "VASP 6.6.1, with our DFT code for the band gap and the permittivities, and pydefect 0.10.1 for the correction", "known_error": "Seventeen donors' levels were 0.19 eV from measured ones on average, but the six deeper than 0.1 eV were 0.4 off and the worst 1.7."}, "notes": ["VASP then ran DD-RSH-CAM on four of the defect's structures and on the perfect cell, with the atoms held. Those are the states that were stable in r²SCAN or might become so, and the hybrid hasn't tested any other charge. The valence-band top is the perfect cell's highest level, moved by r²SCAN's step from its k-point to the true top, and the gap of 8.6 eV is DD-RSH-CAM's by our DFT code. DD-RSH-CAM's share of exact exchange falls from 100% at short range to 34% at long range, which is the inverse of the crystal's electronic permittivity, and is half way between at 0.3 Å.", "Only the nearest neighbours are listed, so longer bonds may be left out.", "In our tests on nine oxides of Zn, Cd or main-group metals, DD-RSH-CAM's gap was always wider than the measured one, by 0.7 eV on average. So this gap may be too wide, and levels may lie nearer one edge or both than is given.", "The remaining notes are on the crystal's structure and ground state.", "The gap in r²SCAN is typically 20 to 30% too narrow, by our tests."], "caution": "Some of these results are doubtful; see the notes after them.", "structure": {"cell": {"a": 18.573, "b": 5.679, "c": 8.019, "beta": 114.62}, "sites": [["Mg", "2a", 0, 0, 0], ["Mg", "2a", 0.1724, 0, 0.4174], ["Mg", "2a", 0.5067, 0, 0.755], ["Al", "2a", 0.0913, 0, 0.7106], ["Al", "2a", 0.3333, 0, 0.3383], ["Al", "2a", 0.4166, 0, 0.0467], ["Al", "2a", 0.588, 0, 0.2076], ["Al", "2a", 0.668, 0, 0.672], ["Al", "2a", 0.752, 0, 0.3736], ["Al", "2a", 0.8396, 0, 0.0851], ["Al", "2a", 0.9195, 0, 0.5448], ["Al", "4b", 0.004, 0.2481, 0.3804], ["Al", "4b", 0.1732, 0.2453, 0.0374], ["Al", "4b", 0.3337, 0.242, 0.7231], ["O", "2a", 0.0773, 0, 0.462], ["O", "2a", 0.0963, 0, 0.953], ["O", "2a", 0.2467, 0, 0.1356], ["O", "2a", 0.2669, 0, 0.6333], ["O", "2a", 0.4134, 0, 0.8079], ["O", "2a", 0.4235, 0, 0.2989], ["O", "2a", 0.5816, 0, 0.4526], ["O", "2a", 0.5979, 0, 0.9872], ["O", "2a", 0.7517, 0, 0.1263], ["O", "2a", 0.7557, 0, 0.6238], ["O", "2a", 0.9064, 0, 0.7604], ["O", "2a", 0.9242, 0, 0.3048], ["O", "4b", 0.0005, 0.2216, 0.608], ["O", "4b", 0.0052, 0.2798, 0.151], ["O", "4b", 0.1614, 0.2519, 0.7937], ["O", "4b", 0.1711, 0.2807, 0.279], ["O", "4b", 0.3358, 0.2706, 0.4615], ["O", "4b", 0.3471, 0.2528, 0.9654]], "relaxed_in": "r²SCAN", "starting_structure": "a calculated one from the Materials Project"}, "values": {"host_band_gap_eV": 8.58, "stable_charges": [1, -1], "transition_levels": [{"charges": "+1/-1", "above_valence_band_eV": 7.01, "below_conduction_band_eV": 1.57}]}, "ground_state": {"method": "r²SCAN", "program": "our DFT code", "energy_above_hull_meV_per_atom": 21, "magnetic_order": "none"}, "notes_on_the_results": {"notes": ["Charges from +1 to −1 were calculated, in a supercell of 82 atoms whose images lie 9.7 Å apart. There, at one mean-value k-point, away from Γ, VASP relaxed 13 defect structures with PBEsol, and then, with r²SCAN, the best at each charge that the defect held. A relaxation stops, often at its first step in the second functional, once it is predicted to gain under 4 meV more in the first or 8 meV in the second, and that gain is counted. One that runs out of steps may have up to 50 meV left. The size correction (after Kumagai and Oba) uses a static permittivity of 8.1 to 8.6 by axis. Of three sites it is on the one that is lowest at a charge of +1, by 0.19 and 0.54 eV in PBEsol. Its other charges were started only there, and on another site its levels may differ. Of the eleven sites that Al has, only three were calculated.", "As the Fermi level rises through the gap, the defect's charge goes from +1 to −1. (+1/−1) lies 7.01 eV above the valence-band top and 1.57 eV below the conduction-band bottom. It takes more than one electron at once (negative U), and there the charge 0 lies 0.75 eV higher.", "Counting from the valence-band top, the study from r²SCAN's energies, in HSE06's gap of 6.4 eV, has (+1/0) at 5.33 eV; (0/−1) unsettled at 5.71 eV. That puts (+1/0) 1.11 eV below HSE06's conduction-band bottom. That study's energy at a charge of 0 isn't plain r²SCAN's, whose self-interaction tends to spread a carrier. The trapped electron's energy is taken from its orbital, as calculated in the same structure without that carrier. Not all of that study's levels are settled.", "At a charge of +1, it has 4 O at 1.64 to 1.70 Å, where Al had 4 O at 1.75 to 1.82 Å. At a charge of −1, it has 3 O at 1.69 to 1.81 Å, where Al had 4 O at 1.75 to 1.82 Å (of which 1 O is now 2.80 Å away), and lies 0.9 Å off the site.", "With self-interaction taken out, the study in r²SCAN traps an electron 1.11 eV from the conduction-band bottom, at a charge of 0. Methods can differ by half an eV or more on such a carrier, even on one structure."]}, "run_times": {"this_property": ["Our DFT code, r²SCAN DFPT permittivity and Born charges with their ground state (41 atoms, 24 k-points, further k-points of its own for the field's response): 80 s on 4 vCPUs (Intel Xeon 6975P-C).", "Our DFT code, RPA@r²SCAN dielectric matrix at one q-point with its ground state (41 atoms, 3 k-points, 1,604 empty bands, 150 eV screening cutoff): 74 s on 16 vCPUs (AMD EPYC).", "Our DFT code, DD-RSH-CAM single point (41 atoms, 16 k-points): 69 s on 16 vCPUs (AMD EPYC).", "Our DFT code, r²SCAN single point (41 atoms, 24 k-points): 41 s on 4 vCPUs (Intel Xeon).", "Our DFT code, HSE06 single point (41 atoms, 16 k-points): 83 s on 16 vCPUs (AMD EPYC).", "Our DFT code, r²SCAN single point with band energies (41 atoms, 48 k-points, bands at 4 k-points): 14 s on 16 vCPUs (AMD EPYC).", "Our DFT code, r²SCAN DFPT Γ-point phonons, permittivity and Born charges with their ground state (41 atoms, 24 k-points, further k-points of its own for the field's response): 1.9 min on 16 vCPUs (AMD EPYC).", "pydefect, finite-size charge corrections, 22 runs: 2 to 3 s each on 4 vCPUs (AMD EPYC), summing to 49 s.", "Its runs, timed or not, include those on the perfect crystal, and the semilocal search for the defect's structures."]}}